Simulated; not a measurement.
{"formula": "TiSe2O5", "space_group": "C2/c", "property": "relaxed structure and formation energy", "method": {"name": "r²SCAN+U+rVV10 (U = 1.4 eV on Ti)", "program": "dft", "known_error": "On oxides and halides with a U in our tests, it missed measured formation enthalpies by 0.03 eV per atom and volumes by 2% on average. Its competing phases and elements may have used any of our builds. Put on one zero, their energies agreed within 0.13 meV per atom in nine of ten, but about one magnetic run in fifty ended in another state."}, "notes": ["A learned potential took the relaxation's first steps, and DFT finished it. No distortion of lower symmetry was looked for, except any that an order of spins or orbitals brings, so the crystal may be unstable against one.", "The hull is built from a list of measured and predicted phases of these elements, in the same method. Most of those were relaxed by a learned potential and then loosely by DFT, which in a few left the potential's cell as it was.", "The energies of the metals with a U, and of O₂, F₂ and Cl₂, each have a shift that is fitted to measured formation enthalpies.", "A label such as O1 counts that element's sites, in the structure's order.", "The formation energy is relative to Ti's fitted energy, trigonal Se and O₂'s fitted energy.", "Our list of phases has no other structure of this formula, so none was compared.", "In our tests on oxides, the gap in r²SCAN with a U missed measured ones by 0.5 eV on average, and was about as often too wide as too narrow."], "values": {"formation_energy_eV_per_atom": -1.658, "energy_above_hull_meV_per_atom": 69, "band_gap_eV": 2.08, "gap_is_direct": false, "least_direct_gap_eV": 2.2, "density_g_per_cm3": 4.28, "volume_Å3_per_atom": 13.86, "magnetic_order": "none", "dimensions_of_bonding": 1, "is_polar": false, "nearest_neighbours_Å": {"Se–O": 1.7, "Ti–O": 1.86}, "neighbours": {"Ti": "6 O (2 at 1.86 and 4 at 2.01 Å) [TiO₆ octahedron, angles 83 to 97°]", "Se": "2 O at 1.70 and 1.71 Å (105° apart) and 1 Se at 2.66 Å", "O1": "2 Ti at 1.86 Å (147° apart)", "O2": "1 Se at 1.71 Å and 1 Ti at 2.01 Å (Se–O–Ti 128°)", "O3": "1 Se at 1.70 Å and 1 Ti at 2.01 Å (Se–O–Ti 127°)"}, "shortest_distances_of_other_pairs_Å": {"Ti–Ti": 3.57}, "lowest_mixture_of_other_formulas": [{"formula": "Ti(SeO3)2", "space_group": "P2_1/c", "share_of_atoms": 0.844, "formation_energy_eV_per_atom": -1.679, "structure_is_from": "the Materials Project"}, {"formula": "TiO2", "space_group": "Pbcn", "share_of_atoms": 0.094, "formation_energy_eV_per_atom": -3.308, "structure_is_from": "the Materials Project"}, {"formula": "Se", "share_of_atoms": 0.062}], "energy_above_that_mixture_meV_per_atom": 69}, "structure": {"cell": {"a": 11.574, "b": 5.712, "c": 7.145, "beta": 110.08}, "sites": [["Ti", "4a", 0, 0, 0], ["Se", "8f", 0.1223, 0.4342, 0.3171], ["O", "4e", 0, 0.9068, 0.25], ["O", "8f", 0.1219, 0.2531, 0.5072], ["O", "8f", 0.1232, 0.2522, 0.1289]], "relaxed_in": "r²SCAN+U+rVV10 (U = 1.4 eV on Ti)", "before_relaxation": {"source": "a calculated one from the Open Quantum Materials Database", "space_group": "C2/c", "cell": {"a": 11.212, "b": 5.641, "c": 7.171, "beta": 109.5}, "sites": [["Ti", "4a", 0, 0, 0], ["Se", "8f", 0.1261, 0.443, 0.3145], ["O", "4e", 0, 0.9009, 0.25], ["O", "8f", 0.1243, 0.257, 0.5066], ["O", "8f", 0.1289, 0.2537, 0.1265]]}}, "notes_on_the_results": {"notes": ["Through its 6 O, Ti shares corners with 2 Ti (Ti–O–Ti 147°). That count leaves out Se.", "The strongest bonds, judged by their lengths, form chains, and the shortest contact between those is Se–O at 2.84 Å.", "The TiO₂ in the mixture lies 5 meV per atom below its usual form, which is in space group P4_2/mnm (COD 9001681).", "No moments survive from a start with parallel spins.", "Occupations of the d shells' natural orbitals, out of 1 for each spin, with U = 1.4 eV on Ti: Ti, 0.31, 0.25, 0.19 × 2, 0.13 in both spins.", "The band gap is indirect, from a point near k = (0, 0.4, 0) to the zone-boundary point k = (0.5, 0.5, −0.5). The least direct gap lies at a point near k = (0, 0.4, 0). Here k is in the reciprocal axes of the conventional cell."]}, "run_times": {"relaxation_and_ground_state": ["The learned potential PET-MAD, first guess at the structure, which DFT may not use (16 atoms): 22 s on 4 vCPUs (AMD EPYC).", "r²SCAN+U+rVV10 single point (16 atoms, 48 k-points, spin-polarised): 7 s on 16 vCPUs (AMD EPYC).", "r²SCAN+U+rVV10 relaxation, 2 runs (16 atoms): 10 s (48 k-points, 9 steps) and 26 s (200 k-points, 2 steps) on 16 vCPUs (Intel Xeon).", "r²SCAN+U+rVV10 single point with band energies, 2 runs (16 atoms, 200 k-points): 17 s (bands at 89 k-points) and 18 s (bands at 32 k-points) on 16 vCPUs (Intel Xeon).", "Together these used 22 vCPU-minutes."]}}